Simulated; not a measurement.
{"material": "amorphous Hf₅₃Ba₃₅Zr₁₂ oxide", "nominal_atomic_percent": {"Ba": 13.21, "Hf": 20.0, "O": 62.26, "Zr": 4.53}, "how_its_cells_were_made": "The learned potential PET-MAD-S 1.6 cooled 6 melts of about 100 atoms (starting temperature 4200 to 4500 K) at 92 to 99 K/ps, with its pressure corrected to DFT's, to 45% of their starting temperature, and then to 300 K in a few ps. VASP, in r²SCAN+rVV10 without spin, then relaxed each glass's atoms and volume at 0 K. Springs kept the hot anions from pairing. So fast a quench leaves more disorder than a real glass has, and the composition may really crystallise or unmix.", "cell": "Number 3 of 6. One cell's values scatter about the glass's.", "atoms_in_the_cell": {"Ba": 13, "Hf": 20, "O": 63, "Zr": 5}, "structure": {"method": "A learned potential's quench, last relaxed in r²SCAN+rVV10 by our DFT code.", "cubic_cell_side_angstrom": 11.61, "positions_angstrom": {"Ba": [[2.12, 5.95, 0.19], [8.32, 3.07, 2.28], [8.03, 4.8, 7.51], [5.59, 0.59, 3.92], [11.39, 1.21, 0.88], [3.34, 10.58, 6.83], [5.98, 8.17, 2.46], [11.55, 4.09, 5.34], [1.52, 6.39, 7.7], [10.14, 7.67, 5.27], [1.0, 10.06, 10.01], [4.05, 4.6, 4.98], [0.69, 0.45, 4.9]], "Hf": [[4.49, 11.38, 9.92], [7.49, 6.08, 10.96], [7.45, 9.65, 5.74], [6.82, 11.6, 0.53], [7.18, 9.89, 8.99], [8.96, 8.91, 0.12], [10.11, 7.39, 9.11], [4.61, 8.21, 10.23], [8.87, 1.07, 10.0], [2.94, 2.22, 2.72], [9.17, 10.49, 3.1], [3.33, 10.42, 1.43], [6.29, 3.0, 10.8], [4.61, 4.91, 8.77], [0.02, 1.76, 8.41], [2.58, 7.78, 4.55], [10.99, 4.44, 10.11], [5.31, 7.63, 6.42], [3.41, 2.35, 7.39], [8.93, 1.23, 5.36]], "O": [[7.16, 0.08, 5.9], [2.87, 8.98, 2.83], [4.64, 2.97, 3.19], [10.37, 2.47, 10.23], [9.2, 5.54, 9.86], [5.37, 10.69, 1.75], [7.7, 2.59, 9.27], [7.65, 2.56, 6.18], [8.03, 9.09, 3.95], [10.89, 4.87, 0.58], [9.62, 10.72, 5.35], [1.3, 10.45, 1.0], [3.47, 1.28, 9.03], [8.1, 0.13, 8.31], [3.49, 8.77, 0.18], [1.89, 2.84, 4.19], [5.63, 11.15, 8.17], [3.07, 4.32, 7.54], [2.02, 2.74, 1.05], [5.86, 7.17, 11.46], [3.49, 0.38, 11.58], [6.27, 1.88, 1.02], [8.54, 7.02, 0.9], [10.14, 2.29, 4.22], [7.21, 7.57, 5.97], [0.13, 6.39, 9.79], [8.47, 9.35, 7.5], [3.14, 8.12, 6.43], [3.46, 9.79, 9.28], [6.43, 5.02, 9.6], [8.19, 8.02, 9.98], [11.07, 11.05, 2.83], [4.34, 3.58, 10.58], [2.96, 0.27, 2.99], [5.47, 9.56, 5.52], [7.32, 4.34, 0.33], [0.82, 8.97, 4.45], [10.15, 8.71, 2.1], [10.15, 6.41, 7.35], [1.12, 1.2, 10.09], [4.52, 7.03, 4.44], [5.74, 8.39, 8.39], [1.51, 1.98, 7.03], [1.72, 6.09, 4.94], [5.82, 9.96, 10.69], [3.62, 6.53, 9.56], [6.22, 0.9, 10.35], [8.2, 0.6, 3.42], [8.3, 10.6, 10.6], [5.33, 3.0, 8.13], [8.01, 10.16, 1.48], [0.6, 11.1, 7.31], [10.26, 1.26, 6.9], [1.43, 3.94, 10.28], [10.02, 5.69, 3.49], [8.7, 1.1, 0.41], [4.59, 1.36, 6.19], [11.04, 8.88, 8.12], [5.33, 5.72, 7.08], [10.66, 8.6, 10.93], [11.23, 3.75, 8.15], [10.52, 0.06, 9.3], [0.68, 7.22, 1.91]], "Zr": [[10.27, 10.69, 7.5], [10.42, 6.43, 1.76], [0.57, 9.22, 2.43], [2.58, 2.37, 10.76], [6.56, 1.37, 7.53]]}}, "density": {"method": "The volume that VASP's r²SCAN+rVV10 gave after the learned potential's quench.", "known_error": "It was 4% from the measured density (root mean square) in 45 oxide glasses and dense films.", "g_per_cm3": 7.24}, "thermal_conductivity": {"method": "Calculated by the harmonic theory of Allen and Feldman, in r²SCAN+rVV10 without spin, by our plane-wave PAW DFT code. That relaxed the cell's atoms again at its volume, to 0.003 eV/Å, and found its force constants by perturbation theory, at 500 eV and Γ. They were interpolated to 4×4×4 wavevectors, with the long-ranged forces of the Born charges. A mode's diffusivity sums its couplings to the others by the heat flux, and we gave that sum's delta function a Gaussian's standard deviation of 0.92 meV, which is four spacings of the lower half of the modes. The modes have Bose–Einstein statistics, and the structure is frozen at every temperature. Anharmonicity, the long free paths of sound waves, any electrons' heat and a film's interfaces are left out.", "known_error": "It usually reads low, and it failed its check on films. For about 55 bulk oxide glasses at room temperature, it gave a median 0.8 of the measured value, and 0.65 to 1.1 for eight in ten. About a quarter of those were measured as diffusivities, which we multiplied by our own heat capacities. For 19 oxide and nitride films the median was 0.8 too, but that range was 0.5 to 1.6, and it predicted the changes between one laboratory's films no better than assuming none. In–Zn and In–Ga–Zn oxides read 0.45 to 0.75, and no oxide of Hf or Zr could be checked. Other temperatures are nearly unchecked, and the cold values can be much lower still, as Si₃N₄'s was at 100 K.", "cautions": ["Some of these results are doubtful; see the notes after them."], "at_300_k_w_per_m_k": 0.629, "along_x_y_and_z_at_300_k_w_per_m_k": [0.65, 0.643, 0.595], "by_temperature_w_per_m_k": {"100 K": 0.341, "150 K": 0.451, "200 K": 0.532, "250 K": 0.589, "300 K": 0.629, "400 K": 0.678, "500 K": 0.705, "600 K": 0.721}, "notes_on_the_results": {"cautions": ["In this cell, some interpolated modes away from Γ are imaginary, and are left out."]}}, "dielectric_response": {"method": "Perturbation theory in r²SCAN+rVV10 by our DFT code, on a shifted 2×2×2 mesh, with the ions' part from the harmonic modes at Γ. One soft mode can dominate that part in a cell.", "known_error": "These weren't themselves checked against measurements. In 356 oxide cells both constants were a median 2% above those of a method in VASP, whose static constant erred by about 25% against measured oxides. That one was 1.6 to 1.8 times too high for five of nine films with much La or Zr, and only 0.4 to 0.6 of the four highest measured constants, those of Nb₂O₅, SrTa₂O₆, LaLuO₃ and a bismuth borate.", "electronic_dielectric_constant": 3.88, "static_dielectric_constant": 18.4, "mean_born_charges_e": {"Ba": 2.79, "Hf": 4.64, "O": -2.42, "Zr": 4.67}}, "run_times": ["r²SCAN+rVV10 relaxation, perturbation theory with a field and Allen–Feldman sums in our DFT code (101 atoms): 968 s on 16 vCPUs (AMD EPYC)."]}